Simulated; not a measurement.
{"formula": "Y3PTe2", "space_group": "C2/m", "property": "orbital make-up of the electronic states", "method": {"name": "r²SCAN+rVV10, with Löwdin's projections of the states", "program": "our DFT code", "known_error": "In our tests on 61 crystals, our DFT code and VASP agreed within 0.05 eV on a centre and 1 point on a share nine times in ten, but another choice of orbitals often changes a share by 10 to 60% of itself, and typically moves a centre by 0.1 eV, or by 0.3 for an early metal's d and 0.7 for a metal's p."}, "notes": ["Our DFT code projects the states on free atoms' orbitals, made orthogonal by Löwdin's method, and our own script averages over energy, so counts and shares are approximate.", "A shell's centre is the mean energy of the middle 80% of its filled states, over all its element's atoms, and its marks are the means around their 10% and 90% points. Its count includes its share of the bonds, so a formally empty shell has one too.", "Energies are from the Fermi level, and states are counted down to −17 eV. A shell may have gaps between its marks, so its centre is a mean and needn't be a level. Weight in a distant band can pull a mark far out, and the centre too.", "Densities of states are of both spins, and are converged to about 5%, except beside narrow peaks and in dips. Those at the Fermi level are averaged over about 0.1 eV, so beside a steep edge they take in its tail.", "The rest of the states lies in shells that aren't named, such as most elements' outer s, or in no orbital, as between the atoms. Most metals' empty p shells aren't projected on, so their neighbours' counts and shares take in part of that weight.", "The d shell of Y is wide enough to take in part of the neighbours' states, so its weight in the filled states and at the Fermi level can be too high.", "These states are calculated without spin–orbit coupling, which would split Te 5p."], "structure": {"cell": {"a": 7.272, "b": 12.576, "c": 7.442, "beta": 108.98}, "sites": [["Y", "4i", 0.2875, 0, 0.7867], ["Y", "8j", 0.2473, 0.3209, 0.7811], ["P", "4g", 0, 0.332, 0], ["Te", "2a", 0, 0, 0], ["Te", "2d", 0, 0.5, 0.5], ["Te", "4h", 0, 0.1587, 0.5]], "relaxed_in": "r²SCAN+rVV10", "starting_structure": "a calculated one from the Alexandria database"}, "values": {"filled_shells": {"Y 4d": {"electrons_per_atom": 2.1, "centre_eV": null, "lower_mark_eV": null, "upper_mark_eV": -0.3}, "P 3p": {"electrons_per_atom": 3.9, "centre_eV": -3.5, "lower_mark_eV": -4.8, "upper_mark_eV": -2.9}, "Te 5s": {"electrons_per_atom": 1.6, "centre_eV": -12.54, "lower_mark_eV": -13.0, "upper_mark_eV": -12.0}, "Te 5p": {"electrons_per_atom": 4.6, "centre_eV": -4.17, "lower_mark_eV": -5.5, "upper_mark_eV": -2.9}}, "states_at_the_fermi_level_per_eV_per_atom": 0.42, "mean_states_per_eV_per_atom_in_ranges_from_the_fermi_level": {"−1.5 to 0 eV": 0.22, "−0.3 to 0 eV": 0.43, "0 to 0.3 eV": 0.41, "0 to 1.5 eV": 0.53}, "shares_at_the_fermi_level_percent": {"Y 4d": 86, "Te 5p": 6, "P 3p": 2, "the rest": 6}, "states_at_the_fermi_level_per_eV_per_atom_of_its_element": {"Y 4d": 0.72, "P 3p": 0.045, "Te 5s": 0.004, "Te 5p": 0.075}}, "ground_state": {"method": "r²SCAN+rVV10", "program": "our DFT code", "energy_above_hull_meV_per_atom": 12, "magnetic_order": "none"}, "notes_on_the_results": {"notes": ["Part of Y 4d lies far down, among the s bands, which pull its lower mark down to −9.1 eV, and can pull its centre too, which comes out at −3.37 eV, so neither is given as a value.", "Within 1.5 eV of the Fermi level the density of states, per eV and atom and averaged over about 0.1 eV, is highest (0.97) at the upper end of that range. Unaveraged, it is under 0.002, as in a gap or a very light band, from about −1.82 to −1.47 eV."]}, "run_times": {"this_property": ["Our DFT code, r²SCAN+rVV10 single point with density of states (12 atoms, 180 k-points, 1,210-point k-mesh for the density of states): 52 s on 16 vCPUs (AMD EPYC)."]}}